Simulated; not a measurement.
{"formula": "MgGa2SiN4", "space_group": "I-42m", "property": "point defect", "of": {"defect": "Mg on Ga's site"}, "method": {"name": "DD-RSH-CAM supercell at one k-point, with the atoms held where r²SCAN left them after a search in PBEsol, and corrected for its size", "program": "VASP 6.6.1, with our DFT code for the band gap and the permittivities, and pydefect 0.10.1 for the correction", "known_error": "This sort of defect wasn't checked systematically, but donors' levels deeper than 0.1 eV were 0.4 eV from measured ones on average, and anion vacancies' 0.2 eV."}, "notes": ["Charges from +3 to −1 were calculated, in a supercell of 80 atoms whose images lie 9.6 Å apart. There, at one mean-value k-point, away from Γ, VASP relaxed 17 defect structures with PBEsol, and then, with r²SCAN, the best at each charge that the defect held. A relaxation stops, often at its first step in the second functional, once it is predicted to gain under 4 meV more in the first or 8 meV in the second, and that gain is counted. One that runs out of steps may have up to 50 meV left. The size correction (after Kumagai and Oba) uses a static permittivity of 8.8 to 9.5 by axis.", "VASP then ran DD-RSH-CAM on four of the defect's structures and on the perfect cell, with the atoms held. Those are the states that were stable in r²SCAN or might become so, and the hybrid hasn't tested any other charge. The valence-band top is the perfect cell's highest level, moved by r²SCAN's step from its k-point to the true top, and the gap of 4.8 eV is DD-RSH-CAM's by our DFT code. DD-RSH-CAM's share of exact exchange falls from 100% at short range to 21% at long range, which is the inverse of the crystal's electronic permittivity, and is half way between at 0.3 Å.", "Only the nearest neighbours are listed, so longer bonds may be left out.", "The remaining notes are on the crystal's structure and ground state.", "The gap in r²SCAN is typically 20 to 30% too narrow, by our tests."], "caution": "Some of these results are doubtful; see the notes after them.", "values": {"host_band_gap_eV": 4.83, "stable_charges": null, "transition_levels": [{"charges": "+2/0", "above_valence_band_eV": null, "below_conduction_band_eV": null}, {"charges": "0/-1", "above_valence_band_eV": 1.07, "below_conduction_band_eV": 3.76}]}, "structure": {"cell": {"a": 4.538, "c": 8.505}, "sites": [["Mg", "2a", 0, 0, 0], ["Ga", "4d", 0, 0.5, 0.25], ["Si", "2b", 0, 0, 0.5], ["N", "8i", 0.2211, 0.2211, 0.3793]], "relaxed_in": "r²SCAN", "starting_structure": "a calculated one from the Alexandria database"}, "ground_state": {"method": "r²SCAN", "program": "our DFT code", "energy_above_hull_meV_per_atom": 29, "magnetic_order": "none"}, "notes_on_the_results": {"notes": ["As the Fermi level rises through the gap, the defect's charge seems to go from +2 to 0, then −1. (+2/0) isn't settled: at a charge of +1, a further electron may well be held like the one before it, but this method can't show by how much. Whatever that state's energy, the charges +2 and 0 cross 0.05 eV above the valence-band top and 4.77 eV below the conduction-band bottom. The charge of 0 may not be stable at all, since the state at a charge of +1 may lie lower. (0/−1) lies 1.07 eV above the valence-band top and 3.76 eV below the conduction-band bottom.", "Counting from the valence-band top, the study from r²SCAN's energies, in HSE06's gap of 4.2 eV, has (0/−1) at 0.78 eV. That puts (0/−1) 3.42 eV below HSE06's conduction-band bottom. That study's energy at a charge of 0 isn't plain r²SCAN's, whose self-interaction tends to spread a carrier. The trapped hole's energy is taken from its orbital, as calculated in the same structure without that carrier.", "At a charge of −1, it has 4 N at 2.04 Å, where Ga had 4 N at 1.95 Å. At a charge of 0, with one unpaired electron and 65% of the atoms' spin on one N, it has 4 N at 2.01 to 2.14 Å, where Ga had 4 N at 1.95 Å. At a charge of +2, with one unpaired electron and 85% of the atoms' spin on two N, it has 4 N at 1.93 to 2.17 Å, where Ga had 4 N at 1.95 Å, and lies 0.4 Å off the site, and one N atom has moved 1.3 Å off its site, and two N have formed a bond of 1.41 Å.", "At a charge of +3, DD-RSH-CAM leaves a force of 3.2 eV/Å, net of any in the perfect cell, on an atom of a localised state that misses being stable by 0.13 eV, so that state might gain up to some tenths of an eV by relaxing. With self-interaction taken out, the study in r²SCAN traps a hole 0.78 eV from the valence-band top, at a charge of 0. Methods can differ by half an eV or more on such a carrier, even on one structure.", "No starting structure put a second hole into the first one's distortion, so a state with two may lie lower than any here, which would deepen its level or add one."]}, "run_times": {"this_property": ["Our DFT code, r²SCAN DFPT permittivity and Born charges with their ground state (8 atoms, 5×5×5 k-mesh, further k-points of its own for the field's response): 12 s on 4 vCPUs (AMD EPYC).", "Our DFT code, RPA@r²SCAN dielectric matrix at one q-point with its ground state (8 atoms, 9 k-points, 786 empty bands, 150 eV screening cutoff): 14 s on 4 vCPUs (AMD EPYC).", "Our DFT code, DD-RSH-CAM single point (8 atoms, 75 k-points): 11 s on 16 vCPUs (Intel Xeon).", "Our DFT code, DD-RSH-CAM's screened stand-in single point with band energies (8 atoms, 75 k-points, bands at 3 k-points): 48 s on 16 vCPUs (Intel Xeon).", "Our DFT code, r²SCAN single point (8 atoms, 5×5×5 k-mesh): 7 s on 4 vCPUs (AMD EPYC).", "Our DFT code, HSE06 single point with band energies (8 atoms, 75 k-points, bands at 3 k-points): 24 s on 16 vCPUs (AMD EPYC).", "Our DFT code, r²SCAN single point with band energies (8 atoms, 245 k-points, bands at 4 k-points): 8 s on 4 vCPUs (AMD EPYC).", "Our DFT code, r²SCAN DFPT Γ-point phonons, permittivity and Born charges with their ground state (8 atoms, 5×5×5 k-mesh, further k-points of its own for the field's response): 4 s on one H100 GPU.", "pydefect, finite-size charge corrections, 26 runs: 2 to 4 s each on 4 vCPUs, summing to 60 s.", "Its runs, timed or not, include those on the perfect crystal, and the semilocal search for the defect's structures."]}}